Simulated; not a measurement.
{"formula": "Ca2MnAs2", "space_group": "Cmc2_1", "property": "altermagnetism and spin splitting", "method": {"name": "r²SCAN", "program": "dft", "known_error": "Its classing of a given order agreed with a second analysis for all 137 antiferromagnets in our tests, so it is as sure as the calculated order and structure."}, "notes": ["The remaining notes are on the crystal's structure and ground state.", "r²SCAN can choose the wrong magnetic order, or give one to a crystal that really has none."], "caution": "The crystal's structure or ground state is in some doubt; see the notes after the results.", "values": {"is_altermagnet": false, "largest_spin_moment_within_a_sphere_μB": 4.04, "best_other_order_less_best_altermagnet_meV_per_magnetic_atom": -58}, "structure": {"cell": {"a": 4.225, "b": 15.911, "c": 7.267}, "sites": [["Ca", "4a", 0, 0.0343, 0], ["Ca", "4a", 0, 0.2038, 0.3388], ["Mn", "4a", 0, 0.4058, 0.1506], ["As", "4a", 0, 0.1717, 0.7393], ["As", "4a", 0, 0.4387, 0.7953]], "relaxed_in": "r²SCAN", "starting_structure": "a calculated one from the Alexandria database"}, "ground_state": {"method": "r²SCAN", "program": "dft", "energy_above_hull_meV_per_atom": 0, "magnetic_order": "antiferromagnetic"}, "notes_on_the_results": {"notes": ["In the calculated order, spins are opposed in all of the Mn–Mn pairs at 4.22 Å and in all at 4.71 Å. The real crystal's pattern can be another.", "It isn't an altermagnet, since a translation takes one spin's atoms to the other's, which makes the two spins' bands the same at every k-point. Of the orders that were searched, the best altermagnet lies 58 meV per Mn higher. That compares the best order of each sort on the structure and k-points of the search's rougher runs, and so leaves out what each gains by relaxing.", "The remaining notes are on the crystal's structure and ground state.", "Without a U, the gap in r²SCAN of a compound with moments on an open d shell can be several times too narrow."]}}